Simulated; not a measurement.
{"formula": "Cu2NiO2", "space_group": "C2/c", "property": "surface energy and band edges", "of": {"face": "(1 1 -1)", "terminations": ["O, with 3 Cu at 0.21 Å beneath it as cut", "Ni, with O at 0.28 Å beneath it as cut"]}, "method": {"name": "r²SCAN+U (U = 2.4 eV on Ni) on a slab, with HSE06 for the band edges that are marked so", "program": "dft"}, "notes": ["The slab's two sides differ, so its energy and stress are their means, and any pair of numbers is in the order of the terminations.", "The slab is bare and stoichiometric. A learned potential (PET-OMat) chose its cut and starting positions, from which r²SCAN+U relaxed it, with its middle held.", "The remaining notes are on the crystal's structure and ground state.", "r²SCAN binds monovalent Cu in oxides too weakly against divalent Cu and the metal, by about 0.1 eV for each Cu atom in our test against measurement. So it makes Cu₂O unstable against CuO and Cu, though the real one is stable.", "In our tests on oxides of divalent Mn or Ni, the gap in r²SCAN with a U was mostly too narrow, by up to 1.8 eV.", "r²SCAN+U can choose the wrong magnetic order, or give one to a crystal that really has none."], "caution": "Some of these results are doubtful; see the notes after them.", "structure": {"cell": {"a": 7.526, "b": 8.29, "c": 5.3, "beta": 130.69}, "sites": [["Cu", "4a", 0, 0, 0], ["Cu", "4c", 0.25, 0.25, 0], ["Ni", "4e", 0, 0.4294, 0.25], ["O", "8f", 0.1989, 0.4183, 0.7332]], "relaxed_in": "r²SCAN+U (U = 2.4 eV on Ni)", "starting_structure": "a calculated one from the Alexandria database", "slab": {"atoms": 100, "thickness_A": 22.3, "surface_cell": {"a": 5.72, "b": 9.84, "gamma": 92.1}}}, "values": {"mean_surface_energy_J_per_m2": null, "ionisation_energy_eV": null, "electron_affinity_eV": null}, "ground_state": {"method": "r²SCAN+U", "program": "dft", "energy_above_hull_meV_per_atom": 168, "magnetic_order": "antiferromagnetic"}, "notes_on_the_results": {"notes": ["The slab, or the cell that it's set against, may not have kept the crystal's state of spins and orbitals, since the slab has under a quarter of that cell's gap. So its figures are unreliable, and none is given as a value.", "The cut breaks 7.1 Ni–O (1.95 to 2.00 Å) and 3.6 Cu–O (1.84 Å) bonds per nm², besides 10.7 Cu–Cu (2.65 to 2.89 Å) contacts, for the two new faces together.", "In the slab's middle, the orbitals that have a U started from the crystal's own filling. Near its faces they went on from a thinner slab's, which had started from that too. The free atoms were slightly shaken. Some or all of the outer Ni ions ended in another filling than the crystal's. The outer ions' other fillings weren't searched, and one may lie lower.", "The remaining notes are on the crystal's structure and ground state.", "Another structure of this formula, one built by analogy with a form of Ag₂NiO₂, in space group R-3m, lies 8 meV per atom below the crystal."], "on_the_method": {"known_error": "None applies, since it gives no value."}}, "run_times": {"this_property": ["The learned potential PET-OMat, first guess at the structure, which DFT may not use (20 atoms): 12 s on 4 vCPUs (AMD EPYC).", "The learned potential PET-OMat, screening and relaxations of candidate slabs, 4 runs: from 1.9 min (at most 96 atoms, 1 face) to 4.3 min (at most 96 atoms, 9 faces) on 16 vCPUs, summing to 11 min.", "r²SCAN+U single point, 18 runs (spin-polarised): from 27 s (20 atoms, 120 k-points) to 41 min (160 atoms, 10 k-points, cell with vacuum) on 16 vCPUs (AMD EPYC), summing to 2.6 h.", "r²SCAN+U single point, 8 runs (spin-polarised, cell with vacuum): from 12 min (100 atoms, 66 k-points) to 53 min (160 atoms, 40 k-points) on 32 vCPUs (AMD EPYC), summing to 3.3 h.", "r²SCAN+U relaxation in a fixed cell, 14 runs (spin-polarised): from 73 s (20 atoms, 120 k-points, 5 steps) to 34 min (100 atoms, 8 k-points, cell with vacuum, 8 steps) on 16 vCPUs (AMD EPYC), summing to 2.2 h.", "r²SCAN+U relaxation in a fixed cell, 6 runs (spin-polarised, cell with vacuum): from 12 min (100 atoms, 28 k-points, 6 steps) to 27 min (160 atoms, 21 k-points, 7 steps) on 32 vCPUs (AMD EPYC), summing to 1.9 h.", "HSE06 single point (20 atoms, 32 k-points, spin-polarised): 78 s on 16 vCPUs (AMD EPYC).", "r²SCAN+U single point with band energies (20 atoms, 32 k-points, bands at 1 k-point, spin-polarised): 28 s on 4 vCPUs (AMD EPYC).", "r²SCAN+U single point with band energies (100 atoms, 60 k-points, bands at 22 k-points, spin-polarised, cell with vacuum): 17 min on 32 vCPUs (AMD EPYC).", "r²SCAN+U single point with band energies (20 atoms, 84 k-points, bands at 1 k-point, spin-polarised): 15 s on 16 vCPUs (AMD EPYC).", "HSE06 single point, unfinished, 2 runs (60 atoms, spin-polarised, cell with vacuum): 8.3 h (8 k-points) and 13 h (12 k-points) on 32 vCPUs (AMD EPYC).", "HSE06 single point (60 atoms, 12 k-points, spin-polarised, cell with vacuum): 13 h on 32 vCPUs (AMD EPYC).", "Together these used 1347 vCPU-hours.", "These runs were for 5 cuts of its faces together."]}}